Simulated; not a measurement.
{"formula": "Ce2Te5", "space_group": "Cmcm", "property": "band gap", "method": {"name": "HSE06, without phonons or spin–orbit coupling", "program": "dft", "known_error": "In our tests HSE06 left no gap in two magnets that are measured to have one of about 1 eV or more."}, "notes": ["The calculation keeps the crystal's symmetry, so it could miss a gap that needs orbitals or charges to order, or atoms to pair.", "The remaining notes are on the crystal's structure and ground state.", "r²SCAN leaves the 4f electron of trivalent Ce at the Fermi level, which can make an insulator a metal. A partly filled 4f shell has several states in r²SCAN, and a calculation can end in one that is up to 0.1 eV per atom above the lowest.", "r²SCAN+rVV10 can give a metal moments that are too large, or that the real one lacks, and can choose the wrong order."], "caution": "The crystal's structure or ground state is in some doubt; see the notes after the results.", "values": {"band_gap_eV": 0.0}, "structure": {"cell": {"a": 4.444, "b": 44.371, "c": 4.444}, "sites": [["Ce", "4c", 0, 0.0986, 0.25], ["Ce", "4c", 0, 0.3073, 0.25], ["Te", "4c", 0, 0.1737, 0.25], ["Te", "4c", 0, 0.3806, 0.25], ["Te", "4c", 0, 0.542, 0.25], ["Te", "4c", 0, 0.75, 0.25], ["Te", "4c", 0, 0.9581, 0.25]], "relaxed_in": "r²SCAN+rVV10", "starting_structure": "a calculated one from the Materials Project"}, "ground_state": {"method": "r²SCAN+rVV10", "program": "dft", "energy_above_hull_meV_per_atom": 2, "band_gap_eV": 0.0, "band_gap_with_spin_orbit_eV": 0.0, "magnetic_order": "ferromagnetic", "kind_of_order_is_decided_in_this_method": false}, "notes_on_the_results": {"notes": ["Neither spin has a gap at the Fermi level in HSE06.", "The remaining notes are on the crystal's structure and ground state.", "The magnetic order is undecided, since the lowest states are too close to rank with confidence."]}, "run_times": {"this_property": ["HSE06 single point with band energies, with its SCF unconverged (14 atoms, 36 k-points, bands at 11 k-points, spin-polarised): 4.3 min on 32 vCPUs (Intel Xeon).", "HSE06 single point with band energies, 2 runs (14 atoms, 36 k-points, bands at 11 k-points, spin-polarised): 33 to 49 min each on 32 vCPUs (Intel Xeon).", "PBEsol+U single point, 2 runs (14 atoms, 12 k-points, spin-polarised): 3.4 to 10 min each on 4 vCPUs.", "PBEsol+U search for the lowest filling of the orbitals (14 atoms, 12 k-points, spin-polarised, light settings): 2.6 min on 4 vCPUs (Intel Xeon Platinum 8488C).", "Together these used 47 vCPU-hours."]}}